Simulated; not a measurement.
{"formula": "La3Ni7Zn2", "space_group": "R-3m", "property": "plasma frequency and Fermi velocity", "method": {"name": "r²SCAN", "program": "The DFT code and BoltzTraP2 26.3.1", "known_error": "In our tests on 28 metals, its plasma frequencies missed the measured ones by 13% in the median and were mostly too high, most of all in the magnets Fe and FeSn, at 1.7 and 2.6 times the measured."}, "notes": ["BoltzTraP2 interpolated the bands from 290 irreducible k-points. The sums over the Fermi surface are at 300 K, without spin–orbit coupling. The plasma frequency is Drude's, unscreened. All electrons are taken to have one mean free path λ, which isn't calculated. Correlations that make electrons heavier are left out."], "values": {"plasma_frequency_eV": 3.12, "rms_fermi_velocity_1e5_m_per_s": 3.18, "resistivity_times_mean_free_path_1e-16_ohm_m2": 17.1, "lowest_plasma_frequency_eV": 2.42, "highest_plasma_frequency_eV": 4.18, "resistivity_times_mean_free_path_along_best_axis_1e-16_ohm_m2": 9.92, "resistivity_times_mean_free_path_along_worst_axis_1e-16_ohm_m2": 26.6}, "structure": {"cell": {"a": 5.186, "c": 24.349}, "sites": [["La", "3a", 0, 0, 0], ["La", "6c", 0, 0, 0.1401], ["Ni", "3b", 0, 0, 0.5], ["Ni", "18h", 0.1626, 0.8374, 0.4146], ["Zn", "6c", 0, 0, 0.3313]], "relaxed_in": "r²SCAN", "starting_structure": "a calculated one from the Alexandria database"}, "ground_state": {"method": "r²SCAN", "program": "dft", "energy_above_hull_meV_per_atom": 22, "magnetic_order": "none"}, "notes_on_the_results": {"notes": ["The plasma frequency is 2.42 eV in the ab plane and 4.18 along c, with a root mean square of 3.12. On their own k-mesh, these sums have 0.58 states per eV and atom at the Fermi level.", "The resistivity times λ is 26.6 × 10⁻¹⁶ Ω m² in the ab plane and 9.92 along c, with a harmonic mean of 17.1."]}, "run_times": {"this_property": ["r²SCAN single point with band energies (12 atoms, 256 k-points, bands at 58 k-points): 22 s on 4 vCPUs (AMD EPYC).", "r²SCAN single point with band energies, 4 runs (12 atoms, 256 k-points): from 13 s (bands at 132 k-points) to 29 s (bands at 320 k-points) on 16 vCPUs (AMD EPYC), summing to 81 s.", "BoltzTraP2, band interpolation and Boltzmann transport, 3 runs (12 atoms, 10 bands): from 4 s (58 irreducible k-points) to 4 s (290 irreducible k-points) on 4 vCPUs (Intel Xeon), summing to 12 s.", "Together these used 24 vCPU-minutes."]}}